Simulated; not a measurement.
{"formula": "C17H13FN2OS", "space_group": "P-1", "property": "orbital make-up of the electronic states", "method": {"name": "r²SCAN+rVV10, with Löwdin's projections of the states", "program": "our DFT code", "known_error": "In our tests on 61 crystals, our DFT code and VASP agreed within 0.05 eV on a centre and 1 point on a share nine times in ten, but another choice of orbitals often changes a share by 10 to 60% of itself, and typically moves a centre by 0.1 eV, or by 0.3 for an early metal's d and 0.7 for a metal's p."}, "notes": ["Our DFT code projects the states on free atoms' orbitals, made orthogonal by Löwdin's method, and our own script averages over energy, so counts and shares are approximate.", "A shell's centre is the mean energy of the middle 80% of its filled states, over all its element's atoms, and its marks are the means around their 10% and 90% points. Its count includes its share of the bonds, so a formally empty shell has one too.", "Energies are from the valence-band top, and states are counted down to −12 eV. A shell may have gaps between its marks, so its centre is a mean and needn't be a level. Weight in a distant band can pull a mark far out, and the centre too.", "The shares of the highest filled and the lowest empty state are means over any states that are degenerate with them. Those within 0.3 eV can differ, since a flatter band nearby can outweigh that state.", "The rest of the states lies in shells that aren't named, such as most elements' outer s, or in no orbital, as between the atoms."], "caution": "Some of these results are doubtful; see the notes after them.", "values": {"filled_shells": {"C 2p": {"electrons_per_atom": 2.7, "centre_eV": -5.18, "lower_mark_eV": -9.8, "upper_mark_eV": -1.3}, "H 1s": {"electrons_per_atom": 0.7, "centre_eV": -6.07, "lower_mark_eV": -10.1, "upper_mark_eV": -3.3}, "O 2p": {"electrons_per_atom": 4.6, "centre_eV": -3.7, "lower_mark_eV": -6.8, "upper_mark_eV": -1.2}, "N 2p": {"electrons_per_atom": 3.4, "centre_eV": -6.44, "lower_mark_eV": -10.8, "upper_mark_eV": -1.3}, "S 3p": {"electrons_per_atom": 4.4, "centre_eV": -1.78, "lower_mark_eV": -5.3, "upper_mark_eV": -0.4}, "F 2p": {"electrons_per_atom": 5.3, "centre_eV": -6.18, "lower_mark_eV": -9.5, "upper_mark_eV": -3.3}}, "shares_within_0.3_eV_of_the_valence_band_top_percent": {"C 2p": 66, "S 3p": 17, "N 2p": 11, "O 2p": 5, "the rest": 1}, "shares_within_0.3_eV_of_the_conduction_band_bottom_percent": {"C 2p": 76, "O 2p": 11, "S 3p": 10, "the rest": 3}, "shares_of_the_highest_filled_state_percent": {"C 2p": 69, "S 3p": 16, "N 2p": 10, "O 2p": 4, "the rest": 1}, "shares_of_the_lowest_empty_state_percent": {"C 2p": 76, "O 2p": 10, "S 3p": 10, "the rest": 3}}, "structure": {"cell": {"a": 5.864, "b": 10.764, "c": 11.298, "alpha": 83.5, "beta": 77.25, "gamma": 76.36}, "sites": [["C", "2i", -0.0214, 0.0535, 0.1615], ["C", "2i", 0.1285, 0.1362, 0.6606], ["C", "2i", 0.0593, 0.9226, 0.3431], ["C", "2i", 0.107, 0.0206, 0.254], ["C", "2i", 0.1996, 1.0101, 0.8441], ["C", "2i", 0.1916, 0.6536, 0.0475], ["C", "2i", 0.2542, 0.1038, 0.7541], ["C", "2i", 0.2061, 0.8876, 0.4338], ["C", "2i", 0.2484, 0.5814, 0.6016], ["C", "2i", 0.2615, 0.6042, 0.9335], ["C", "2i", 0.2402, 0.78, 0.5079], ["C", "2i", 0.3331, 0.7226, 0.085], ["C", "2i", 0.3906, 0.309, 0.1038], ["C", "2i", 0.4068, 0.7573, 0.5927], ["C", "2i", 0.4719, 0.623, 0.855], ["C", "2i", 0.4545, 0.2588, 0.9907], ["C", "2i", 0.4498, 0.4292, 0.2687], ["H", "2i", 0.0141, 0.13, 0.094], ["H", "2i", 0.0282, 0.6378, 0.1082], ["H", "2i", 0.0429, 0.6457, 0.4715], ["H", "2i", 0.1848, 0.2026, 0.5869], ["H", "2i", 0.1526, 0.5502, 0.9035], ["H", "2i", 0.2988, 0.9835, 0.9169], ["H", "2i", 0.2447, 0.0704, 0.2594], ["H", "2i", 0.2781, 0.7619, 0.1737], ["H", "2i", 0.2676, 0.4198, 0.3093], ["H", "2i", 0.3137, 0.9545, 0.4425], ["H", "2i", 0.3982, 0.1509, 0.7549], ["H", "2i", 0.3391, 0.2068, 0.9636], ["H", "2i", 0.4567, 0.5302, 0.2626], ["O", "2i", 0.4661, 0.176, 0.3879], ["N", "2i", 0.1511, 0.6692, 0.5207], ["N", "2i", 0.3965, 0.6356, 0.648], ["S", "2i", 0.2025, 0.4338, 0.6382], ["F", "2i", 0.1829, 0.2923, 0.1768]], "relaxed_in": "r²SCAN+rVV10", "starting_structure": "a measured one from the Crystallography Open Database"}, "ground_state": {"method": "r²SCAN+rVV10", "program": "our DFT code", "energy_above_hull_meV_per_atom": 225, "magnetic_order": "none"}, "notes_on_the_results": {"notes": ["What a shell has below the lowest energy that is counted, as in the 2s bands of N, O and F, is left out, so its count can be short. That limit may run through a band here, so the marks and centres of H 1s and N 2p may depend on it.", "The remaining notes are on the crystal's structure and ground state.", "The crystal's relaxation moved far from the starting structure.", "Its volume ends 8% smaller and its cell's a ends 9% shorter than in the measured structure from which it began. The calculation leaves out thermal and zero-point expansion.", "In our tests on crystals of molecules, so narrow a gap in r²SCAN+rVV10 was typically 25 to 40% narrower than HSE06's, which may itself be too narrow."]}, "run_times": {"this_property": ["Our DFT code, r²SCAN+rVV10 single point with density of states (70 atoms, 45 k-points, 300-point k-mesh for the density of states): 4.8 min on 16 vCPUs (Intel Xeon)."]}}